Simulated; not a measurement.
{"material": "amorphous Si₉₂B₈ oxynitride with 60% N", "nominal_atomic_percent": {"B": 3.19, "N": 36.07, "O": 24.05, "Si": 36.69}, "how_its_cells_were_made": "The learned potential PET-MAD-S 1.6 cooled 6 melts of about 100 atoms (starting temperature 3900 to 4400 K) at 110 to 120 K/ps, with its pressure corrected to DFT's, to 45% of their starting temperature, and then to 300 K in a few ps. VASP, in r²SCAN+rVV10 without spin, then relaxed each glass's atoms and volume at 0 K. Springs kept the hot anions from pairing. So fast a quench leaves more disorder than a real glass has, and the composition may really crystallise or unmix.", "caution": "Some of these results are doubtful; see the notes after them.", "cell": "Number 3 of 6. One cell's values scatter about the glass's.", "atoms_in_the_cell": {"B": 4, "N": 36, "O": 24, "Si": 36}, "structure": {"method": "A learned potential's quench, last relaxed in r²SCAN+rVV10 by our DFT code.", "cubic_cell_side_angstrom": 10.617, "positions_angstrom": {"B": [[7.98, 0.75, 5.63], [8.8, 10.11, 3.71], [4.45, 9.26, 4.5], [4.52, 8.54, 10.16]], "N": [[9.28, 9.56, 9.98], [0.48, 2.14, 1.92], [3.87, 4.86, 0.17], [7.03, 4.64, 1.11], [7.66, 4.64, 4.11], [6.92, 1.36, 6.38], [10.24, 6.99, 9.28], [6.62, 10.6, 9.8], [5.26, 7.87, 0.35], [10.11, 1.49, 8.77], [7.45, 2.52, 8.98], [1.82, 5.05, 5.19], [5.32, 8.17, 4.76], [9.94, 8.65, 6.86], [4.4, 0.01, 5.01], [3.76, 6.22, 2.94], [7.67, 0.23, 4.29], [3.01, 1.73, 1.81], [5.28, 2.59, 0.05], [4.03, 9.41, 9.23], [6.54, 6.82, 2.63], [5.33, 6.85, 7.4], [1.5, 6.99, 7.23], [9.26, 5.72, 2.69], [5.92, 2.45, 4.31], [9.42, 0.75, 6.08], [5.08, 1.17, 8.36], [5.89, 0.95, 2.1], [6.38, 4.01, 6.65], [1.05, 9.43, 8.67], [5.29, 5.39, 4.92], [9.29, 4.33, 9.89], [9.85, 6.24, 5.43], [8.76, 1.34, 0.45], [9.43, 9.05, 4.48], [2.21, 4.31, 2.56]], "O": [[10.12, 7.9, 1.31], [1.08, 6.74, 3.17], [8.33, 2.31, 2.86], [1.08, 0.29, 0.08], [1.19, 10.43, 5.4], [9.49, 10.61, 2.63], [3.09, 8.95, 4.18], [7.54, 9.17, 1.27], [1.46, 4.93, 9.15], [6.08, 9.39, 7.26], [8.91, 3.16, 6.98], [7.54, 7.53, 5.99], [0.56, 5.63, 0.79], [6.41, 4.98, 9.46], [1.95, 2.76, 10.25], [0.8, 2.78, 6.67], [3.03, 9.37, 6.83], [10.26, 3.73, 4.49], [1.89, 2.38, 4.37], [2.53, 0.93, 8.14], [4.82, 3.69, 2.24], [7.98, 6.93, 0.08], [3.54, 3.51, 8.4], [4.07, 2.23, 6.24]], "Si": [[5.52, 10.15, 8.56], [6.66, 7.79, 1.21], [9.49, 1.53, 2.02], [3.73, 2.0, 7.81], [7.35, 2.77, 7.29], [7.81, 5.18, 10.31], [6.93, 1.48, 3.26], [5.19, 6.72, 3.8], [6.01, 8.0, 6.39], [5.31, 1.4, 5.52], [9.07, 7.81, 5.64], [6.3, 3.99, 4.87], [9.44, 7.93, 10.46], [4.75, 2.06, 1.65], [0.39, 7.96, 8.01], [0.1, 5.41, 9.87], [10.28, 9.93, 5.73], [2.23, 5.66, 3.59], [2.63, 9.91, 8.29], [2.75, 10.02, 5.37], [6.14, 1.63, 9.61], [7.56, 5.4, 2.56], [7.98, 10.37, 0.17], [0.85, 6.18, 6.03], [1.89, 2.66, 2.78], [1.66, 1.62, 0.73], [10.04, 1.99, 7.11], [9.3, 5.03, 4.28], [2.73, 4.07, 9.7], [3.68, 4.83, 1.88], [8.98, 2.47, 9.73], [5.54, 5.47, 6.62], [0.02, 10.55, 9.49], [1.07, 3.47, 5.24], [5.57, 4.27, 0.13], [10.58, 6.52, 2.01]]}}, "density": {"method": "The volume that VASP's r²SCAN+rVV10 gave after the learned potential's quench.", "known_error": "It was 4% from the measured density (root mean square) in 45 oxide glasses and dense films.", "g_per_cm3": 2.7}, "thermal_conductivity": {"method": "Calculated by the harmonic theory of Allen and Feldman, in r²SCAN+rVV10 without spin, by our plane-wave PAW DFT code. That relaxed the cell's atoms again at its volume, to 0.003 eV/Å, and found its force constants by perturbation theory, at 500 eV and Γ. They were interpolated to 4×4×4 wavevectors, with the long-ranged forces of the Born charges. A mode's diffusivity sums its couplings to the others by the heat flux, and we gave that sum's delta function a Gaussian's standard deviation of 1.8 meV, which is four spacings of the lower half of the modes. The modes have Bose–Einstein statistics, and the structure is frozen at every temperature. Anharmonicity, the long free paths of sound waves, any electrons' heat and a film's interfaces are left out.", "known_error": "It usually reads low, and it failed its check on films. For about 55 bulk oxide glasses at room temperature, it gave a median 0.8 of the measured value, and 0.65 to 1.1 for eight in ten. About a quarter of those were measured as diffusivities, which we multiplied by our own heat capacities. For 19 oxide and nitride films the median was 0.8 too, but that range was 0.5 to 1.6, and it predicted the changes between one laboratory's films no better than assuming none. In–Zn and In–Ga–Zn oxides read 0.45 to 0.75, and no oxide of Hf or Zr could be checked. Other temperatures are nearly unchecked, and the cold values can be much lower still, as Si₃N₄'s was at 100 K.", "cautions": ["Some of these results are doubtful; see the notes after them."], "at_300_k_w_per_m_k": 1.03, "along_x_y_and_z_at_300_k_w_per_m_k": [1.16, 0.97, 0.941], "by_temperature_w_per_m_k": {"100 K": 0.406, "150 K": 0.629, "200 K": 0.799, "250 K": 0.927, "300 K": 1.03, "400 K": 1.16, "500 K": 1.25, "600 K": 1.3}, "notes_on_the_results": {"cautions": ["In this cell, halving or doubling the Gaussian changes the value at 100 K by 12%."]}}, "dielectric_response": {"method": "Perturbation theory in r²SCAN+rVV10 by our DFT code, on a shifted 2×2×2 mesh, with the ions' part from the harmonic modes at Γ. One soft mode can dominate that part in a cell.", "known_error": "These weren't themselves checked against measurements. In 356 oxide cells both constants were a median 2% above those of a method in VASP, whose static constant erred by about 25% against measured oxides. That one was 1.6 to 1.8 times too high for five of nine films with much La or Zr, and only 0.4 to 0.6 of the four highest measured constants, those of Nb₂O₅, SrTa₂O₆, LaLuO₃ and a bismuth borate.", "electronic_dielectric_constant": 3.23, "static_dielectric_constant": 6.04, "mean_born_charges_e": {"B": 1.95, "N": -2.16, "O": -1.83, "Si": 3.17}}, "notes_on_the_results": {"caution": ["In this cell, as last relaxed in r²SCAN+rVV10 by our DFT code, boron has only two neighbours within 2 Å at 1 of 4 sites. The learned potential's fast quench often leaves such atoms, which a real glass needn't have. In r²SCAN+rVV10, cells with them typically have a harmonic mode at 1,800 to 2,100 cm⁻¹, which cells without them lack."]}, "run_times": ["r²SCAN+rVV10 relaxation, perturbation theory with a field and Allen–Feldman sums in our DFT code (100 atoms): 359 s on 16 vCPUs (AMD EPYC)."]}